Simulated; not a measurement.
{"formula": "K2CoO2", "space_group": "P2_1/c", "property": "band gap and magnetic moments under pressure", "method": {"name": "r²SCAN+U (U = 2.3 eV on Co), from cells of slightly less and more volume with the shape and atoms relaxed, at 0 K", "program": "dft", "known_error": "In our tests of r²SCAN on nine mostly stiff crystals without moments, the gap's dE/d ln V was on average 1.0 eV from the measured one and its dE/dP 7 meV per GPa, though a soft crystal's error per GPa can be many times that, and those tests say nothing of a magnet's slopes."}, "notes": ["The remaining notes are on the crystal's structure and ground state.", "In our tests on oxides, the gap in r²SCAN with a U missed measured ones by 0.5 eV on average, and was about as often too wide as too narrow.", "r²SCAN+U can choose the wrong magnetic order, or give one to a crystal that really has none."], "caution": "The crystal's structure or ground state is in some doubt; see the notes after the results.", "structure": {"cell": {"a": 6.532, "b": 9.474, "c": 6.896, "beta": 116.74}, "sites": [["K", "4e", 0.2172, 0.0851, 0.3968], ["K", "4e", 0.2508, 0.7375, 0.6392], ["Co", "4e", 0.3025, 0.0677, 0.9045], ["O", "4e", 0.0447, 0.1518, 0.7253], ["O", "4e", 0.4885, 0.0175, 0.1962]], "relaxed_in": "r²SCAN+U (U = 2.3 eV on Co)", "starting_structure": "a calculated one from the Materials Project"}, "values": {"gap_slope_with_pressure_meV_per_GPa": 93.8, "gap_slope_with_log_volume_eV": -3.22, "least_direct_gap_slope_with_log_volume_eV": -3.22, "log_moment_slope_with_log_volume": 0.08, "hydrostatic_bulk_modulus_GPa": 34.3}, "ground_state": {"method": "r²SCAN+U", "program": "dft", "energy_above_hull_meV_per_atom": 7, "band_gap_eV": 2.68, "magnetic_order": "antiferromagnetic"}, "notes_on_the_results": {"notes": ["With 2% less and more volume (steps of 0.02 in ln V), and the shape and atoms relaxed, in the same magnetic order, the pressure changes by +0.72 and −0.65 GPa, which is a bulk modulus of 34.3 GPa. Each 1% of volume changes a by 0.46%, b by 0.28% and c by 0.41%, and the angles too.", "The r²SCAN+U gap changes by +64 meV when squeezed and by −65 meV when stretched, so dE/d ln V is −3.22 eV and dE/dP is 93.8 meV per GPa.", "The gap stays direct, so the least direct gap has nearly the same slope.", "The integral of the spin density's size, which is 0.60 μB per atom, changes by −0.16% when squeezed and by +0.17% when stretched, so d ln m/d ln V is 0.08.", "The remaining notes are on the crystal's structure and ground state.", "The lowest calculated mixture of competing phases rests on the fitted energy of Co, with which that metal's compounds are usually off by 0.1 eV for each of its atoms, and seldom by over 0.3. Alloys and other metal-rich compounds of Co are left out in r²SCAN+U, and one of them might lower the mixture."]}, "run_times": {"this_property": ["r²SCAN+U relaxation in a fixed cell, 9 runs (20 atoms, 96 k-points, spin-polarised): from 44 s (1 step) to 1.9 min (4 steps) on 16 vCPUs (AMD EPYC), summing to 13 min.", "r²SCAN+U single point with band energies, 3 runs (20 atoms, 96 k-points, bands at 34 k-points, spin-polarised): 44 to 46 s each on 16 vCPUs (AMD EPYC), summing to 2.2 min.", "Together these used 4.0 vCPU-hours."]}}